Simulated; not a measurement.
{"formula": "C4H7GaO8", "space_group": "Ibam", "property": "electric field gradients and quadrupole couplings", "method": {"name": "r²SCAN+rVV10", "program": "dft", "known_error": "In our tests on 74 crystals, 83 quadrupole couplings of various elements lay typically 10% from the measured ones, and within 25% four times in five, though small ones can be far off."}, "notes": ["The gradients are for atoms at rest. Vzz is the tensor's principal value of largest size. A coupling is the size of eQVzz/h, for the isotope's tabulated quadrupole moment Q (Stone, IAEA, INDC(NDS)-0833, 2021). A site's number counts its element's sites in the structure's order.", "Our tests had no ²H. Where water or a CH₃, NH₃ or NH₄ group turns, a measured coupling is an average, and can be far smaller.", "The remaining notes are on the crystal's structure and ground state.", "The gap in r²SCAN+rVV10 is typically 20 to 30% too narrow, by our tests."], "caution": "Some of these results are doubtful; see the notes after them.", "structure": {"cell": {"a": 8.543, "b": 10.791, "c": 15.995}, "sites": [["Ga", "8h", 0, 0, 0.0908], ["H", "8j", 0.2101, 0.11, 0], ["H", "16k", 0.1003, 0.2859, 0.4531], ["H", "16k", 0.1221, 0.4411, 0.3151], ["H", "16k", 0.1484, 0.1735, 0.1754], ["C", "16k", 0.2299, 0.4896, 0.2976], ["C", "16k", 0.2364, 0.384, 0.16], ["O", "8j", 0.1067, 0.6572, 0], ["O", "8j", 0.0983, 0.0842, 0], ["O", "16k", 0.1362, 0.0785, 0.1781], ["O", "16k", 0.1323, 0.3088, 0.1785], ["O", "16k", 0.149, 0.1367, 0.3889]], "relaxed_in": "r²SCAN+rVV10", "starting_structure": "a measured one from the Crystallography Open Database"}, "values": {"sites": {"Ga": {"Vzz_1e21_V_per_m2": 2.34, "asymmetry": 0.26, "Vzz_axis": "at 76° to its shortest bond (to O)", "isotope": "69Ga", "quadrupole_coupling_size_MHz": 9.68, "highest_NQR_line_MHz": 4.9}, "H1": {"Vzz_1e21_V_per_m2": 2.81, "asymmetry": 0.11, "isotope": "2H", "quadrupole_coupling_size_MHz": 0.194, "highest_NQR_line_MHz": 0.151}, "H2": {"Vzz_1e21_V_per_m2": 3.91, "asymmetry": 0.12, "isotope": "2H", "quadrupole_coupling_size_MHz": 0.27, "highest_NQR_line_MHz": 0.211}, "H3": {"Vzz_1e21_V_per_m2": 2.54, "asymmetry": 0.09, "isotope": "2H", "quadrupole_coupling_size_MHz": 0.175, "highest_NQR_line_MHz": 0.135}, "H4": {"Vzz_1e21_V_per_m2": 1.83, "asymmetry": 0.24, "isotope": "2H", "quadrupole_coupling_size_MHz": 0.127, "highest_NQR_line_MHz": 0.102}, "C1": {"Vzz_1e21_V_per_m2": 3.76, "asymmetry": 0.36}, "C2": {"Vzz_1e21_V_per_m2": 3.87, "asymmetry": 0.45}, "O1": {"Vzz_1e21_V_per_m2": -14.0, "asymmetry": 0.81, "isotope": "17O", "quadrupole_coupling_size_MHz": 8.64, "highest_NQR_line_MHz": 2.36}, "O2": {"Vzz_1e21_V_per_m2": -9.77, "asymmetry": 0.8, "isotope": "17O", "quadrupole_coupling_size_MHz": 6.05, "highest_NQR_line_MHz": 1.65}, "O3": {"Vzz_1e21_V_per_m2": -15.4, "asymmetry": 0.92, "isotope": "17O", "quadrupole_coupling_size_MHz": 9.52, "highest_NQR_line_MHz": 2.55}, "O4": {"Vzz_1e21_V_per_m2": -12.5, "asymmetry": 0.51, "isotope": "17O", "quadrupole_coupling_size_MHz": 7.72, "highest_NQR_line_MHz": 2.21}, "O5": {"Vzz_1e21_V_per_m2": 9.93, "asymmetry": 0.75, "isotope": "17O", "quadrupole_coupling_size_MHz": 6.15, "highest_NQR_line_MHz": 1.69}}}, "ground_state": {"method": "r²SCAN+rVV10", "program": "dft", "energy_above_hull_meV_per_atom": 104, "magnetic_order": "none"}, "notes_on_the_results": {"notes": ["By Löwdin's projections, Ga's p orbital along the axis of Vzz holds 0.41 electrons, and the two across it 0.40 each on average. These counts move charge from anions to cations, so they compare only between sites with like neighbours, and to about 0.03 electron. In our tests an imbalance of under 0.2 electron followed the gradient poorly.", "Where the asymmetry is near 1, Vzz's sign and axis say little."]}, "run_times": {"this_property": ["r²SCAN+rVV10 single point with electric field gradients (80 atoms, 72 k-points): 26 s on 16 vCPUs (AMD EPYC).", "r²SCAN+rVV10 single point (80 atoms, 72 k-points): 44 s on 16 vCPUs (AMD EPYC).", "Together these used 19 vCPU-minutes."]}}